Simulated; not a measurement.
{"formula": "Sc6Pd5Cu", "space_group": "Immm", "property": "orbital make-up of the electronic states", "method": {"name": "r²SCAN, with Löwdin's projections of the states", "program": "our DFT code", "known_error": "In our tests on 61 crystals, our DFT code and VASP agreed within 0.05 eV on a centre and 1 point on a share nine times in ten, but another choice of orbitals often changes a share by 10 to 60% of itself, and typically moves a centre by 0.1 eV, or by 0.3 for an early metal's d and 0.7 for a metal's p."}, "notes": ["Our DFT code projects the states on free atoms' orbitals, made orthogonal by Löwdin's method, and our own script averages over energy, so counts and shares are approximate.", "A shell's centre is the mean energy of the middle 80% of its filled states, over all its element's atoms, and its marks are the means around their 10% and 90% points. Its count includes its share of the bonds, so a formally empty shell has one too.", "Energies are from the Fermi level, and states are counted down to −12 eV, or −17 for Sc 3d. A shell may have gaps between its marks, so its centre is a mean and needn't be a level. Weight in a distant band can pull a mark far out, and the centre too.", "Densities of states are of both spins, and are converged to about 5%, except beside narrow peaks and in dips. Those at the Fermi level are averaged over about 0.1 eV, so beside a steep edge they take in its tail.", "The rest of the states lies in shells that aren't named, such as most elements' outer s, or in no orbital, as between the atoms. Most metals' empty p shells aren't projected on, so their neighbours' counts and shares take in part of that weight.", "The d shell of Sc is wide enough to take in part of the neighbours' states, so its weight in the filled states and at the Fermi level can be too high."], "structure": {"cell": {"a": 4.64, "b": 6.588, "c": 13.921}, "sites": [["Sc", "4g", 0, 0.2518, 0], ["Sc", "8l", 0, 0.2491, 0.3345], ["Pd", "2b", 0, 0.5, 0.5], ["Pd", "4i", 0, 0, 0.1685], ["Pd", "4j", 0.5, 0, 0.3336], ["Cu", "2c", 0.5, 0.5, 0]], "relaxed_in": "r²SCAN", "starting_structure": "a calculated one from the Alexandria database"}, "values": {"filled_shells": {"Sc 3d": {"electrons_per_atom": 1.8, "centre_eV": -2.35, "lower_mark_eV": -4.5, "upper_mark_eV": -0.3}, "Pd 4d": {"electrons_per_atom": 9.3, "centre_eV": -3.73, "lower_mark_eV": -4.6, "upper_mark_eV": -2.6}, "Cu 3d": {"electrons_per_atom": 9.7, "centre_eV": -3.29, "lower_mark_eV": -3.9, "upper_mark_eV": -2.7}}, "states_at_the_fermi_level_per_eV_per_atom": 0.66, "mean_states_per_eV_per_atom_in_ranges_from_the_fermi_level": {"−1.5 to 0 eV": 0.5, "−0.3 to 0 eV": 0.58, "0 to 0.3 eV": 0.72, "0 to 1.5 eV": 1.1}, "shares_at_the_fermi_level_percent": {"Sc 3d": 56, "Pd 4d": 13, "Cu 3d": 2, "the rest": 30}, "states_at_the_fermi_level_per_eV_per_atom_of_its_element": {"Sc 3d": 0.74, "Pd 4d": 0.2, "Cu 3d": 0.13}}, "ground_state": {"method": "r²SCAN", "program": "our DFT code", "energy_above_hull_meV_per_atom": 1, "magnetic_order": "none"}, "notes_on_the_results": {"notes": ["Within 1.5 eV of the Fermi level the density of states, per eV and atom and averaged over about 0.1 eV, is highest (1.86) at +1.05 eV. It stays above half of that from +0.53 to +1.28 eV. Within 1.5 eV of the Fermi level it is lowest (0.39) at the lower end of that range."]}, "run_times": {"this_property": ["Our DFT code, r²SCAN single point with density of states (12 atoms, 8×8×8 k-mesh, 15×15×15 k-mesh for the density of states): 78 s on 16 vCPUs (AMD EPYC)."]}}